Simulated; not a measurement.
{"formula": "ScPt", "space_group": "Pm-3m", "property": "relaxed structure and ground state", "method": {"name": "PBEsol", "program": "VASP 6.6.1", "in_general": "The crystal is relaxed with density functional theory in VASP, a plane-wave PAW code, using PBEsol, a GGA functional, with spin. DFT starts from a learned potential's guess (PET-MAD or PET-OMat) where that lies near the starting structure, and from the starting structure too where the guess goes far. A few collinear magnetic orders are tried wherever a moment survives, and the relaxation keeps the starting symmetry unless such an order lowers it. All this is at 0 K, for perfectly ordered crystals, without zero-point energy, spin–orbit coupling, a Hubbard U or long-range dispersion forces. VASP gives the energies, forces and stresses, and our own optimiser moves the atoms and the cell, with the stress corrected for the finite cutoff."}, "values": {"volume_Å3_per_atom": 17.31, "density_g_per_cm3": 11.51, "formation_energy_eV_per_atom": -1.213, "band_gap_eV": 0.0, "magnetic_order": "none"}, "structure": {"cell": {"a": 3.259}, "sites": [["Sc", "1a", 0, 0, 0], ["Pt", "1b", 0.5, 0.5, 0.5]], "relaxed_in": "PBEsol", "starting_structure": "a measured one from the Crystallography Open Database", "before_relaxation": {"space_group": "Pm-3m", "cell": {"a": 3.268}, "sites": [["Sc", "1a", 0, 0, 0], ["Pt", "1b", 0.5, 0.5, 0.5]]}}, "measured": ["Measured at an unlisted temperature: a = 3.268 Å (Physical Review, Section A 137, 119, 1965; COD 1523662). The relaxed volume is 0.8% smaller."], "notes_on_the_results": {"notes": ["Relaxed ScPt: space group Pm-3m, 2 atoms in the primitive cell, 17.31 Å³ per atom, 11.51 g/cm³", "Neighbours: Sc has 8 Pt at 2.82 Å and 6 Sc at 3.26 Å. Pt has 8 Sc at 2.82 Å and 6 Pt at 3.26 Å.", "Formation energy: −1.213 eV per atom, from hcp Sc (space group P6_3/mmc) and fcc Pt (space group Fm-3m).", "Magnetism: no moments. No lower state came from starting with parallel spins.", "Band gap (PBEsol): none, so it is a metal. The density of states at the Fermi level, averaged over about 0.1 eV, is 0.63 per eV per atom."]}, "run_times": {"this_calculation": ["VASP, PBEsol single point, 3 runs (2 atoms, light settings): from 7 s (1,024 k-points) to 11 s (1,024 k-points, spin-polarised) on 16 vCPUs (AMD EPYC), summing to 26 s.", "The learned potential PET-OMat, finite-difference Hessian to precondition DFT's relaxation, 2 runs (2 atoms): 8 to 15 s each on 4 vCPUs.", "VASP, PBEsol relaxation, 2 runs (2 atoms): 18 s (1,372 k-points, 2 steps) and 25 s (3,456 k-points, 3 steps) on 16 vCPUs (AMD EPYC).", "VASP, PBEsol single point with band energies (2 atoms, 1,372 k-points, bands at 140 k-points): 18 s on 16 vCPUs (AMD EPYC).", "Together these used 25 vCPU-minutes."]}}